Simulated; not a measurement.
{"formula": "Rb2MnFeBr6", "space_group": "C2/m", "property": "relaxed structure and formation energy", "method": {"name": "r²SCAN+U+rVV10 (U = 1.7 eV on Mn and 2.5 eV on Fe)", "program": "dft", "known_error": "On oxides and halides with a U in our tests, it missed measured formation enthalpies by 0.03 eV per atom and volumes by 2% on average. Its competing phases and elements may have used any of our builds. Put on one zero, their energies agreed within 0.13 meV per atom in nine of ten, but about one magnetic run in fifty ended in another state."}, "notes": ["The hull is built from a list of measured and predicted phases of these elements, in the same method. Most of those were relaxed by a learned potential and then loosely by DFT, which in a few left the potential's cell as it was.", "The energies of the metals with a U, and of O₂, F₂ and Cl₂, each have a shift that is fitted to measured formation enthalpies.", "A label such as Br1 counts that element's sites, in the structure's order.", "The formation energy is relative to bcc Rb, Mn's fitted energy, Fe's fitted energy and solid Br₂.", "Our list of phases has no other structure of this formula, so none was compared.", "In our tests on five chlorides and bromides, the gap in r²SCAN with a U was up to 1.5 eV too narrow.", "r²SCAN+U+rVV10 can choose the wrong magnetic order, or give one to a crystal that really has none."], "caution": "Some of these results are doubtful; see the notes after them.", "values": {"formation_energy_eV_per_atom": -1.434, "energy_above_hull_meV_per_atom": 24, "band_gap_eV": 2.42, "gap_is_direct": false, "least_direct_gap_eV": 2.68, "density_g_per_cm3": 4.33, "volume_Å3_per_atom": 29.22, "magnetic_order": "ferrimagnetic", "kind_of_order_is_decided_in_this_method": true, "net_moment_μB_per_formula_unit": 1.0, "dimensions_of_bonding": 3, "is_polar": false, "nearest_neighbours_Å": {"Fe–Br": 2.57, "Mn–Br": 2.64, "Rb–Br": 3.46}, "neighbours": {"Rb": "12 Br at 3.46 to 4.07 Å [RbBr₁₂ cuboctahedron]", "Mn": "6 Br (2 at 2.64, 2 at 2.68 and 2 at 2.70 Å) [MnBr₆ octahedron]", "Fe": "6 Br (2 at 2.57, 2 at 2.65 and 2 at 2.71 Å) [FeBr₆ octahedron]", "Br1": "1 Mn at 2.70 Å, 1 Fe at 2.71 Å (Mn–Br–Fe 180°) and 4 Rb (2 at 3.67 and 2 at 3.69 Å)", "Br2": "1 Mn at 2.64 Å, 1 Fe at 2.65 Å (Mn–Br–Fe 161°) and 4 Rb (2 at 3.46 and 2 at 4.05 Å)", "Br3": "1 Fe at 2.57 Å, 1 Mn at 2.68 Å (Fe–Br–Mn 161°) and 4 Rb (2 at 3.47 and 2 at 4.07 Å)"}, "lowest_mixture_of_other_formulas": [{"formula": "RbFeBr3", "space_group": "P6_3/mmc", "share_of_atoms": 0.5, "formation_energy_eV_per_atom": -1.331, "structure_is_by_analogy": true}, {"formula": "RbMnBr3", "space_group": "Pnma", "share_of_atoms": 0.5, "formation_energy_eV_per_atom": -1.585, "structure_is_by_analogy": true}], "energy_above_that_mixture_meV_per_atom": 24}, "structure": {"cell": {"a": 10.358, "b": 10.807, "c": 7.334, "beta": 134.62}, "sites": [["Rb", "4g", 0, 0.2497, 0], ["Mn", "2c", 0, 0, 0.5], ["Fe", "2d", 0, 0.5, 0.5], ["Br", "4h", 0, 0.2496, 0.5], ["Br", "4i", 0.2087, 0, 0.0002], ["Br", "4i", 0.2976, 0, 0.5844]], "relaxed_in": "r²SCAN+U+rVV10 (U = 1.7 eV on Mn and 2.5 eV on Fe)", "before_relaxation": {"source": "a calculated one from the Alexandria database", "space_group": "P1", "cell": {"a": 6.943, "b": 8.233, "c": 8.246, "alpha": 65.67, "beta": 69.09, "gamma": 69.39}, "sites": [["Rb", "1a", 0, 0, 0], ["Rb", "1a", 0.4915, 0.4956, 0.4928], ["Mn", "1a", 0.8685, 0.8335, 0.5947], ["Fe", "1a", 0.3777, 0.1017, 0.3156], ["Br", "1a", 0.0415, 0.647, 0.8457], ["Br", "1a", 0.4716, 0.9816, 0.6197], ["Br", "1a", 0.48, 0.9043, 0.1341], ["Br", "1a", 0.5396, 0.3523, 0.1266], ["Br", "1a", 0.9683, 0.6368, 0.4047], ["Br", "1a", 0.9863, 0.1375, 0.4348]]}}, "notes_on_the_results": {"notes": ["DFT reaches this structure both by itself and after a learned potential has taken the relaxation's first steps. No distortion of lower symmetry was looked for, except any that an order of spins or orbitals brings, so the crystal may be unstable against one.", "The crystal's relaxation began in space group P1 with 10 atoms in the primitive cell, and ended within 0.03 Å of the higher symmetry of space group C2/m.", "Through its 6 Br, Mn shares corners with 6 Fe. Through its 6 Br, Fe shares corners with 6 Mn. That count leaves out Rb.", "Occupations of the d shells' natural orbitals, out of 1 for each spin, with U = 2.5 eV on Fe and 1.7 eV on Mn: Mn, majority 1.00 × 3, 0.99 × 2 and minority 0.11, 0.10, 0.03 × 3; Fe, majority 1.00 × 4, 0.99 and minority 0.99, 0.16, 0.08, 0.04, 0.03.", "The electrons with a U may settle in several states, and this is the lowest that a search found in this cell.", "The band gap is indirect, from the zone-boundary point k = (0, 1, 0) to the zone-boundary point k = (1, 0, −0.5). Both edges of the gap belong to the majority spin. The least direct gap within one spin lies at the zone-boundary point k = (1, 0, −0.5). Here k is in the reciprocal axes of the conventional cell."]}, "run_times": {"relaxation_and_ground_state": ["The learned potential PET-OMat, first guess at the structure, which DFT may not use (10 atoms): 10 s on 4 vCPUs (AMD EPYC).", "r²SCAN+U+rVV10 single point, 17 runs (spin-polarised): from 6 s (10 atoms, 24 k-points) to 49 s (10 atoms, 64 k-points, light settings) on 16 vCPUs, summing to 6.0 min.", "r²SCAN+U+rVV10 single point, 10 runs (10 atoms, spin-polarised): from 31 s (3×3×3 k-mesh, light settings) to 71 s (24 k-points, light settings) on 4 vCPUs (Intel Xeon), summing to 9.4 min.", "r²SCAN+U+rVV10 search for the lowest filling of the orbitals, 3 runs (10 atoms, spin-polarised, light settings): from 2.5 min (8 k-points) to 4.7 min (12 k-points) on 4 vCPUs (Intel Xeon), summing to 9.8 min.", "r²SCAN+U+rVV10 relaxation, 7 runs (10 atoms, spin-polarised): from 24 s (3×3×3 k-mesh, 5 steps) to 1.9 min (36 k-points, 7 steps) on 16 vCPUs, summing to 6.8 min.", "r²SCAN+U+rVV10 single point with band energies, 2 runs (10 atoms, 5×5×5 k-mesh, spin-polarised): 11 s (bands at 114 k-points) and 25 s (bands at 14 k-points) on 16 vCPUs.", "Together these used 4.9 vCPU-hours."]}}